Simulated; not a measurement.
{"formula": "Sr3Fe2GeO9", "space_group": "P-3m1", "property": "electric field gradients and quadrupole couplings", "method": {"name": "r²SCAN+U (U = 2.5 eV on Fe)", "program": "dft", "known_error": "In our tests on 74 crystals, none a known magnet or with a U, 83 quadrupole couplings lay typically 10% from the measured ones, but small ones can be far off, and in four salts with nearly degenerate d orbitals Fe's Mössbauer splittings were mostly 1.6 to 3 times too large."}, "notes": ["The gradients are for atoms at rest. Vzz is the tensor's principal value of largest size. A coupling is the size of eQVzz/h, for the isotope's tabulated quadrupole moment Q (Stone, IAEA, INDC(NDS)-0833, 2021). A site's number counts its element's sites in the structure's order.", "The gradients are those of the magnetic state, whose order, uneven filling of the orbitals or slight distortion can give a site a gradient or an asymmetry that the structure's symmetry forbids. Where it makes a site's atoms differ, the largest is given. An NQR line leaves out the hyperfine field of that order, which would split it.", "The remaining notes are on the crystal's structure and ground state.", "r²SCAN+U can choose the wrong magnetic order, or give one to a crystal that really has none."], "caution": "Some of these results are doubtful; see the notes after them.", "values": {"sites": {"Sr1": {"Vzz_1e21_V_per_m2": -0.37, "asymmetry": 0.0, "isotope": "87Sr", "quadrupole_coupling_size_MHz": 2.72, "highest_NQR_line_MHz": 0.453}, "Sr2": {"Vzz_1e21_V_per_m2": 0.13, "asymmetry": 0.0, "isotope": "87Sr", "quadrupole_coupling_size_MHz": 0.951, "highest_NQR_line_MHz": 0.159}, "Fe": {"Vzz_1e21_V_per_m2": 0.07, "asymmetry": 0.0}, "Ge": {"Vzz_1e21_V_per_m2": 0.11, "asymmetry": 0.0, "isotope": "73Ge", "quadrupole_coupling_size_MHz": 0.508, "highest_NQR_line_MHz": 0.085}, "O1": {"Vzz_1e21_V_per_m2": 14.7, "asymmetry": 0.0, "Vzz_axis": "towards a neighbouring Fe", "isotope": "17O", "quadrupole_coupling_size_MHz": 9.08, "highest_NQR_line_MHz": 2.72}, "O2": {"Vzz_1e21_V_per_m2": 11.1, "asymmetry": 0.01, "Vzz_axis": "along its bonds to Fe and Ge", "isotope": "17O", "quadrupole_coupling_size_MHz": 6.88, "highest_NQR_line_MHz": 2.06}}}, "structure": {"cell": {"a": 5.436, "c": 6.646}, "sites": [["Sr", "1a", 0, 0, 0], ["Sr", "2d", "1/3", "2/3", 0.3337], ["Fe", "2d", "1/3", "2/3", 0.8305], ["Ge", "1b", 0, 0, 0.5], ["O", "3e", 0.5, 0, 0], ["O", "6i", 0.1643, 0.8357, 0.6641]], "relaxed_in": "r²SCAN+U (U = 2.5 eV on Fe)", "starting_structure": "a calculated one from the Alexandria database"}, "ground_state": {"method": "r²SCAN+U", "program": "dft", "energy_above_hull_meV_per_atom": 34, "magnetic_order": "ferromagnetic"}, "notes_on_the_results": {"notes": ["By Löwdin's projections, O1's p orbital along the axis of Vzz holds 1.44 electrons, and the two across it 1.76 each on average; O2's p orbital along the axis of Vzz holds 1.52 electrons, and the two across it 1.76 each on average. These counts move charge from anions to cations, so they compare only between sites with like neighbours, and to about 0.03 electron. In our tests such counts followed large changes of a gradient, but not always those of about 10%.", "At Sr1, Sr2, Fe and Ge, a coarser mesh of k-points may change the gradient by up to a quarter, or by 0.04 × 10²¹ V/m² where it is small.", "The remaining notes are on the crystal's structure and ground state.", "The electrons with a U may settle in several states, and this is the lowest that a search found in this cell.", "The crystal comes out as a metal with its U, which suits insulators: a U favours moments, and an order of charges or orbitals that would open a gap can be missed."]}, "run_times": {"this_property": ["r²SCAN+U single point with electric field gradients, 2 runs (15 atoms, spin-polarised): 28 s (486 k-points) and 34 s (1,152 k-points) on 16 vCPUs (AMD EPYC).", "r²SCAN+U single point (15 atoms, 486 k-points, spin-polarised): 33 s on 16 vCPUs (AMD EPYC).", "Together these used 25 vCPU-minutes."]}}